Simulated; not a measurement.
{"formula": "SnSbSe2Br", "space_group": "P2_1/m", "property": "Mössbauer parameters", "of": {"nucleus": "121Sb"}, "method": {"name": "r²SCAN+rVV10", "program": "dft", "known_error": "In our tests its isomer shifts missed 16 measured ones by 0.5 mm/s on average, and its quadrupole couplings missed 83 measured ones of various elements, three of them Sb's, by 10% in the median."}, "notes": ["The parameters are for atoms at rest. Velocities are for the γ ray of 37.13 keV. The coupling is eQVzz, for the ground level's tabulated quadrupole moment Q of −543 mb (Stone, IAEA, INDC(NDS)-0833, 2021).", "The isomer shift is against InSb, from the density at the nucleus by a straight line that is fitted to the measured shifts of 16 sites. In our tests that line put InSb itself at +0.47 mm/s, and not at zero. How well it ranks similar crystals hasn't been tested.", "Spin–orbit coupling is left out, which can move the gradients at and beside Sn and Sb. In our tests it moved some heavy elements' by next to nothing, and Bi's in Bi₂Se₃ by over half.", "The remaining notes are on the crystal's structure and ground state.", "Without spin–orbit coupling, a narrow gap in r²SCAN+rVV10 of a compound of Sb, Te, Hg or Tl can be too wide as well as too narrow."], "caution": "The crystal's structure or ground state is in some doubt; see the notes after the results.", "structure": {"cell": {"a": 8.462, "b": 4.105, "c": 8.693, "beta": 96.31}, "sites": [["Sn", "2e", -0.0518, 0.25, 0.2548], ["Sb", "2e", 0.6482, 0.25, 0.6364], ["Se", "2e", 0.1891, 0.25, 0.5012], ["Se", "2e", 0.8692, 0.25, 0.8665], ["Br", "2e", 0.5051, 0.25, 0.1945]], "relaxed_in": "r²SCAN+rVV10", "starting_structure": "a calculated one from the Alexandria database"}, "values": {"sites": {"Sb": {"isomer_shift_mm_per_s": -6.27, "quadrupole_coupling_mm_per_s": 9.89, "Vzz_1e21_V_per_m2": -22.5, "asymmetry": 0.08, "Vzz_axis": "towards a neighbouring Se"}}}, "ground_state": {"method": "r²SCAN+rVV10", "program": "dft", "energy_above_hull_meV_per_atom": 52, "magnetic_order": "none"}, "notes_on_the_results": {"notes": ["By Löwdin's projections, Sb's valence shell holds 1.89 s and 2.42 p electrons, of which the p orbital along the axis of Vzz holds 0.90 electrons, and the two across it 0.76 each on average. These counts move charge from anions to cations, so they compare only between sites with like neighbours, and to about 0.03 electron. In our tests an imbalance of under 0.2 electron followed the gradient poorly. In a few test crystals an s electron was worth about −19 mm/s of shift, and a p electron +1.", "The remaining notes are on the crystal's structure and ground state.", "The crystal's relaxation moved far from the starting structure."]}, "run_times": {"this_property": ["r²SCAN+rVV10 single point with electric field gradients (10 atoms, 140 k-points): 11 s on 16 vCPUs (Intel Xeon).", "r²SCAN+rVV10 single point (10 atoms, 140 k-points): 7 s on 16 vCPUs (AMD EPYC).", "Together these used 4.8 vCPU-minutes."]}}